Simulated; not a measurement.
{"formula": "TlInSnCl6", "space_group": "P312", "property": "band gap", "method": {"name": "HSE06, without phonons or spin–orbit coupling, but for the values that name the coupling", "program": "dft", "known_error": "In our tests on ten halides of Tl or Pb, HSE06 without spin–orbit coupling missed the measured gap by 0.3 eV on average, either way."}, "notes": ["HSE06's band edges were sought on its k-mesh, at points where the ground state's bands lie at or near their edges, and where its own levels pointed to a narrower gap. So a place that symmetry doesn't fix is usually taken from those bands, and is only rough.", "The change that spin–orbit coupling makes to the gap is from HSE06 made self-consistent with it.", "In our tests on five halides of Tl or Pb, HSE06's gap with the coupling was 0.4 to 1.0 eV narrower than the measured one.", "Coordinates of k are in the reciprocal axes of the conventional cell."], "structure": {"cell": {"a": 7.06, "c": 6.498}, "sites": [["Tl", "1a", 0, 0, 0], ["In", "1d", "1/3", "2/3", 0.5], ["Sn", "1f", "2/3", "1/3", 0.5], ["Cl", "6l", 0.033, 0.3857, 0.2719]], "relaxed_in": "r²SCAN+rVV10", "starting_structure": "a calculated one from the Alexandria database"}, "values": {"band_gap_eV": 3.43, "gap_type": "indirect", "valence_top_at": "Γ", "conduction_bottom_at": "near k = (0.33, 0.33, 0.28)", "least_direct_gap_eV": 3.72, "least_direct_gap_at": "near k = (0.33, 0.33, 0.24)", "band_gap_with_spin_orbit_eV": 3.28, "least_direct_gap_with_spin_orbit_eV": 3.57}, "ground_state": {"method": "r²SCAN+rVV10", "program": "dft", "energy_above_hull_meV_per_atom": 53, "band_gap_eV": 2.81, "band_gap_with_spin_orbit_eV": 2.67, "magnetic_order": "none"}, "run_times": {"this_property": ["HSE06 single point with band energies, 2 runs (9 atoms): 25 s (3×3×3 k-mesh, bands at 2 k-points) and 47 s (4×4×4 k-mesh, bands at 4 k-points) on 16 vCPUs (Intel Xeon).", "HSE06+SOC single point with band energies (9 atoms, 3×3×3 k-mesh, bands at 2 k-points): 3.7 min on 16 vCPUs (Intel Xeon).", "Together these used 79 vCPU-minutes."]}}